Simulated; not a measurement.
{"formula": "ZnMn2O4", "space_group": "I4_1/amd", "property": "the optical frequencies, with the atoms that move in each", "method": {"name": "lattice dynamics at Γ, starting from the crystal as relaxed in r²SCAN0", "program": "our DFT code", "run_in": "r²SCAN0", "as_run": ["Our DFT code calculated the vibrations at Γ from displacements in r²SCAN0, for the relaxed crystal, in its magnetic order and averaged over that order's domains. The force constants come from a coarser k-mesh than usual, on which soft polar vibrations come out too soft."], "in_general": "The harmonic frequencies at the zone centre of the primitive cell are calculated in the ground state's own method and magnetic order, for a metal or an insulator. They leave out the longitudinal shift, anharmonicity and the rest of the zone, so they can't show that a crystal is stable. Against 15 or more crystals' measurements, r²SCAN's and HSE06's highest frequency was typically 2 or 3% off, more if soft. Our DFT code gives the force constants, or VASP the forces on displaced atoms, from which our own scripts take them. The scripts impose the crystal's symmetry and the acoustic sum rule, and find the modes."}, "values": {"lowest_optical_vibration_at_Γ_in_cm⁻¹": 136, "highest_vibration_at_Γ_without_the_longitudinal_shift_in_cm⁻¹": 716}, "structure": {"origin_choice": 2, "cell": {"a": 5.684, "c": 9.195}, "sites": [["Zn", "4a", 0, 0.75, 0.125], ["Mn", "8d", 0, 0, 0.5], ["O", "16h", 0, 0.0251, 0.2547]], "relaxed_in": "r²SCAN0", "starting_structure": "a measured one from the Crystallography Open Database"}, "notes_on_the_results": {"notes": ["Our DFT code calculated the vibrations at Γ from displacements in r²SCAN0, for the relaxed crystal, in its magnetic order and averaged over that order's domains. The force constants come from a coarser k-mesh than usual, on which soft polar vibrations come out too soft.", "Optical vibrations at Γ in cm⁻¹, each with the element that has the largest share of its kinetic energy: 136 (×2, 72% Mn), 175 (×2, 56% Mn), 179 (87% Zn), 180 (×2, 93% Zn), 187 (59% Zn), 223 (97% Mn), 235 (82% Mn), 271 (×2, 47% Mn), 296 (92% Mn), 309 (73% O), 317 (×2, 97% O), 343 (100% O), 385 (88% O), 386 (×2, 72% O), 389 (100% O), 403 (100% O), 409 (73% Mn), 419 (53% Mn), 493 (60% O), 499 (82% O), 499 (×2, 96% O), 523 (×2, 67% O), 554 (92% O), 623 (×2, 100% O), 628 (80% O), 643 (×2, 71% O), 668 (99% O), 689 (90% O), 716 (100% O). In a polar crystal these are the transverse frequencies.", "Each element's frequency in cm⁻¹, if one of its atoms moved in every primitive cell, all in step, with the other atoms held, as a root mean square over sites and directions: Zn 208, Mn 331 and O 491. The root mean square of all the frequencies at Γ, with the three acoustic ones as zero, is 419 cm⁻¹."]}, "run_times": {"this_calculation": ["Our DFT code, r²SCAN0 finite-difference Γ-point phonons with their ground state (14 atoms, 3×3×3 k-mesh, spin-polarised): 18 min on 16 vCPUs (AMD EPYC)."]}}